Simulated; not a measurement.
{"formula": "MgNiPtIn", "space_group": "F-43m", "property": "Bader charges", "method": {"name": "r²SCAN, with Bader's analysis of the density", "program": "our DFT code", "known_error": "In our tests on over 100 crystals, our DFT code's and VASP's mean charges of an element differed by 0.01 e in the median, and by about 0.3 e at most, in perchlorates, where our DFT code's match a calculation with all the electrons."}, "notes": ["A Bader charge is not an oxidation state: in a salt it's usually smaller, and in an alloy it also counts how the atoms share the space.", "Our own script averages the atoms' charges, and gives any maximum of the density on a bond between two like atoms of a non-metal or metalloid to those atoms.", "Electrons between the atoms, as in an electride, count as an atom's unless the density has a maximum there.", "The values leave out spin–orbit coupling."], "values": {"mean_charges_e": {"Mg": 1.62, "Ni": -0.43, "Pt": -1.69, "In": 0.51}, "mean_basin_volumes_Å3": {"Mg": 5.3, "Ni": 15.8, "Pt": 25.1, "In": 16.2}}, "structure": {"cell": {"a": 6.298}, "sites": [["Mg", "4a", 0, 0, 0], ["Ni", "4c", 0.25, 0.25, 0.25], ["Pt", "4d", 0.75, 0.75, 0.75], ["In", "4b", 0.5, 0.5, 0.5]], "relaxed_in": "r²SCAN", "starting_structure": "a calculated one from the Open Quantum Materials Database"}, "ground_state": {"method": "r²SCAN", "program": "our DFT code", "energy_above_hull_meV_per_atom": 98, "magnetic_order": "none"}, "run_times": {"this_property": ["Our DFT code, r²SCAN single point with Bader charges (4 atoms, 15×15×15 k-mesh): 12 s on 4 vCPUs (AMD EPYC)."]}}